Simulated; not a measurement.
{"formula": "Er2SiO5", "space_group": "C2/c", "property": "lattice thermal conductivity", "of": {"temperature_K": 600}, "method": {"name": "the phonons' Boltzmann equation with three-phonon, four-phonon and isotope scattering, and wave-like tunnelling between branches, on forces from r²SCAN", "program": "Our DFT code, phono3py 4.13 and FourPhonon 1.3, with our own scripts for the force constants", "known_error": "In our test of r²SCAN near 300 K on 44 crystals that are bonded in three dimensions, it lay typically 13% above single crystals' measured values and 50% above polycrystals', and one in ten was off by a factor of 2."}, "notes": ["The crystal is taken as perfectly ordered, and any mixing of its elements on one kind of site, as in a solid solution, would usually lower the conductivity, and greatly if their masses differ widely.", "The conductivity is a mean over directions, for the perfect lattice as it is at 0 K, whether or not that survives to this temperature.", "The force constants were fitted to the forces in 70 randomly displaced supercells, with Born charges found by perturbation theory in our DFT code with r²SCAN.", "The strongest bonds set the cubic forces' share, which says little of a loosely held atom.", "The carriers' medians are weighted by the heat that each mode carries, and that of the free path needn't be the product of the other two. These medians follow whichever modes still carry the heat, so more scattering can raise them.", "Branches are counted from the lowest at each wavevector.", "The phonons' mesh has 210 wavevectors, and a listed mode's share of the heat is that of all its equivalent wavevectors together. The modes nearest Γ also stand for the longer waves that the mesh misses, so their shares, and those of the lowest frequencies, depend on the mesh.", "Tunnelling between branches is in the conductivity, and is left out of the shares of the heat and of the medians.", "The 4f levels of Er, which scatter phonons and hold heat in a real crystal, are left out.", "An element's sites are numbered in the order in which the structure lists them.", "Wavevectors q are in the reciprocal axes of the conventional cell.", "Our tests of these vibrations against measurement had no crystal with a partly filled 4f shell in the core.", "The remaining notes are on the crystal's structure and ground state.", "Er is calculated as trivalent, with its 4f electrons held in the core, so their moment and levels are left out. Its PAW file is pslibrary's, regenerated with an added f projector that was set by agreement with VASP.", "The gap in r²SCAN is usually too narrow, but the 4f levels that are left out, above all Pr's and Tb's, can really lie inside a wide gap, and make the real one narrower still."], "values": {"conductivity_W_per_m_K": 2.1, "conductivity_by_axis_W_per_m_K": {"a": 2.1, "b": 2.1, "c": 2.1}, "principal_conductivities_W_per_m_K": [2.0, 2.1, 2.1], "isotopically_pure_conductivity_W_per_m_K": 2.1, "conductivity_in_100_nm_grains_W_per_m_K": 1.7, "conductivity_by_axis_within_one_100_nm_grain_W_per_m_K": {"a": 1.7, "b": 1.8, "c": 1.7}, "frequency_below_which_heat_is_carried_in_100_nm_grains_cm-1": {"50%": 54, "90%": 261}, "percent_of_heat_by_the_lowest_three_branches_in_100_nm_grains": 61, "lattice_thermal_diffusivity_mm2_per_s": 0.72, "isochoric_heat_capacity_MJ_per_m3_K": 2.88, "heat_carriers": {"median_free_path_nm": 14, "median_speed_km_per_s": 2.5, "median_lifetime_ps": 5.4, "percent_of_heat_capacity_that_carries_half_the_heat": 0.54}, "frequency_below_which_heat_is_carried_cm-1": {"50%": 48, "90%": 182}, "percent_of_heat_by_frequency_cm-1": {"0 to 50": 54, "50 to 100": 28, "100 to 150": 6, "150 to 200": 3, "200 to 250": 1, "250 to 300": 1, "300 to 350": 1, "350 to 400": 1, "400 to 450": 1, "over 450": 5}, "percent_of_heat_by_branch": {"1": 29, "2": 31, "3": 10, "4": 4, "5": 2, "6": 1, "7 to 96": 23}, "modes_that_carry_the_most_heat": [{"branch": 2, "at": "q = (0, 0, 1/5)", "equivalent_wavevectors": 2, "frequency_cm-1": 25, "speed_km_per_s": 3.7, "lifetime_ps": 34, "percent_of_heat": 5.4}, {"branch": 1, "at": "q = (0, 1/7, 1/5)", "equivalent_wavevectors": 4, "frequency_cm-1": 30, "speed_km_per_s": 3.3, "lifetime_ps": 19, "percent_of_heat": 4.1}, {"branch": 2, "at": "q = (1/3, 0, −1/5)", "equivalent_wavevectors": 2, "frequency_cm-1": 24, "speed_km_per_s": 3.0, "lifetime_ps": 36, "percent_of_heat": 3.8}, {"branch": 2, "at": "q = (0, 1/7, 0)", "equivalent_wavevectors": 2, "frequency_cm-1": 23, "speed_km_per_s": 3.1, "lifetime_ps": 31, "percent_of_heat": 3.3}, {"branch": 1, "at": "q = (1/3, 0, 0)", "equivalent_wavevectors": 2, "frequency_cm-1": 28, "speed_km_per_s": 2.9, "lifetime_ps": 31, "percent_of_heat": 3.1}, {"branch": 2, "at": "q = (1/3, 1/7, −1/5)", "equivalent_wavevectors": 4, "frequency_cm-1": 35, "speed_km_per_s": 2.9, "lifetime_ps": 13, "percent_of_heat": 2.3}, {"branch": 1, "at": "q = (1/3, 1/7, −1/5)", "equivalent_wavevectors": 4, "frequency_cm-1": 32, "speed_km_per_s": 2.9, "lifetime_ps": 14, "percent_of_heat": 2.2}, {"branch": 1, "at": "q = (1/3, 0, −1/5)", "equivalent_wavevectors": 2, "frequency_cm-1": 20, "speed_km_per_s": 2.2, "lifetime_ps": 34, "percent_of_heat": 2.1}], "heat_capacity_weighted_anharmonic_linewidth_percent_of_frequency": 3.9, "cubic_forces_at_classical_thermal_displacements_percent_of_harmonic": 19, "four_phonon_percent_of_heat_carrying_phonons_scattering": 14, "tunnelling_percent_of_conductivity": 27}, "structure": {"cell": {"a": 14.332, "b": 6.659, "c": 10.281, "beta": 122.24}, "sites": [["Er", "8f", 0.0365, 0.244, 0.465], ["Er", "8f", 0.1405, 0.1255, 0.835], ["Si", "8f", 0.1819, 0.4083, 0.3079], ["O", "8f", 0.0182, 0.0968, 0.8983], ["O", "8f", 0.0888, 0.4982, 0.1404], ["O", "8f", 0.1188, 0.2102, 0.3206], ["O", "8f", 0.2012, 0.4318, 0.9396], ["O", "8f", 0.2025, 0.1478, 0.675]], "relaxed_in": "r²SCAN", "starting_structure": "a calculated one from the Materials Project"}, "ground_state": {"method": "r²SCAN", "program": "our DFT code", "energy_above_hull_meV_per_atom": 0, "magnetic_order_without_4f_moments": "none"}, "notes_on_the_results": {"notes": ["The direction of the lowest principal value lies 26° from the normal to b and c.", "The conductivity would be 12% higher without four-phonon scattering, and unchanged in the relaxation-time approximation.", "Our own correction for the longest sound waves, which phono3py's mesh samples poorly, gives 13% of the conductivity.", "The grains' walls are taken to scatter every phonon. The conductivity in grains includes 0.56 W/(m K) of tunnelling, which was calculated again with the walls' scattering added to the modes' widths. The values by axis within one grain include tunnelling.", "Tunnelling isn't calculated again for the mean values without four-phonon scattering and with one isotope of each element, but is held at 0.56 W/(m K).", "By the fitted force constants, the lowest optical mode at Γ is 49 cm⁻¹, with 76% of its kinetic energy on Er (59% on Er2 and 17% on Er1) and 21% on O (13% on O4); and the lowest mode of the waves that double the cell, at q = (1, 0, 1/2), is 40 cm⁻¹, moving the atoms mostly along b, with 79% of its kinetic energy on Er (56% on Er2 and 23% on Er1) and 17% on O. A mode can be low because its atoms are heavy, so these shares needn't show which atom is held most loosely.", "A separate calculation of its harmonic spectrum, by frozen waves, found no imaginary mode at its own wavevectors."]}, "run_times": {"this_property": ["Drawing of randomly displaced supercells: 5 s on 4 vCPUs (AMD EPYC).", "Our DFT code, r²SCAN single point, 72 runs: from 9 s (128 atoms, 2 k-points) to 50 s (160 atoms, 6 k-points) on 16 vCPUs, summing to 22 min.", "Our DFT code, r²SCAN single point, 2 runs (96 atoms, 2 k-points): 23 to 24 s each on 4 vCPUs (AMD EPYC).", "Our DFT code, r²SCAN DFPT permittivity and Born charges with their ground state (32 atoms, 30 k-points): 3.3 min on 16 vCPUs (AMD EPYC).", "phono3py and FourPhonon, phonon Boltzmann transport with three-phonon scattering and randomly sampled four-phonon processes, after a fit of force constants to given forces (32 atoms, 210 three-phonon q-points): 11 min on 16 vCPUs (Intel Xeon).", "Together these used 9.7 vCPU-hours."]}}